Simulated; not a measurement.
{"formula": "TaC", "space_group": "Fm-3m", "property": "vacancy", "of": {"defect": "C vacancy", "charge": 0}, "method": {"name": "r²SCAN supercell, relaxed in a fixed cell", "program": "dft", "known_error": "In 25 pure metals the vacancy's energy was 0.3 eV from the measured one on average and up to 1.1 eV off; no alloy or metallic compound was checked, and of magnetic compounds only two oxides, whose O vacancies were 0.3 and 0.9 eV too high."}, "notes": ["It is in a supercell of 54 atoms that repeats every 9.5 Å.", "In the compound the chemical potential of C is at most its element's, and wherever it is lower, the vacancy costs less by as much.", "The values leave out spin–orbit coupling."], "values": {"formation_energy_with_its_atom_put_in_its_element_eV": 0.65, "the_same_with_no_atom_moved_eV": 0.9, "element_as": "graphite (space group P6_3/mmc)", "change_of_net_moment_muB": 0.0}, "structure": {"cell": {"a": 4.462}, "sites": [["Ta", "4a", 0, 0, 0], ["C", "4b", 0.5, 0.5, 0.5]], "relaxed_in": "r²SCAN", "starting_structure": "a measured one from the Crystallography Open Database"}, "ground_state": {"method": "r²SCAN", "program": "dft", "energy_above_hull_meV_per_atom": 0, "magnetic_order": "none"}, "notes_on_the_results": {"notes": ["Relaxing moves the nearest atoms: 6 Ta by 0.06 Å outwards on average.", "A learned potential (PET-OMat) gave DFT its first guess, and found no other low minimum by pushing the atoms around this vacancy."]}, "run_times": {"this_property": ["The learned potential PET-OMat, relaxations of a supercell with a vacancy (53 atoms, 1 defect position): 18 s on 16 vCPUs (AMD EPYC).", "r²SCAN relaxation in a fixed cell, 2 runs (3×3×3 k-mesh, 4 steps): 30 s (54 atoms) and 34 s (53 atoms) on 16 vCPUs (Intel Xeon).", "r²SCAN single point, 3 runs (53 atoms): from 20 s (3×3×3 k-mesh, spin-polarised) to 29 s (6×6×6 k-mesh) on 16 vCPUs, summing to 75 s.", "r²SCAN single point, 3 runs: from 1 s (2 atoms, 18×18×18 k-mesh) to 24 s (53 atoms, 3×3×3 k-mesh) on 4 vCPUs, summing to 27 s.", "Together these used 44 vCPU-minutes.", "Its runs, timed or not, include those on the perfect crystal, but not any shared ones behind its element's energy."]}}